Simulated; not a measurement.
{"formula": "SrHfF6", "space_group": "P2_1/c", "property": "elastic stiffness", "method": {"name": "r²SCAN, from the stresses under strains of about 1% with the atoms relaxed, at 0 K", "program": "dft", "known_error": "In our tests of r²SCAN on semiconductors and insulators without moments, the bulk modulus was typically 6% from the measured one (167 crystals), and the shear modulus 4%, mostly too high (57)."}, "notes": ["The constants are the independent ones, in Voigt's notation, with x along a and y in the plane of a and b.", "The first three moduli are a polycrystal's, as Hill's means of Reuss's and Voigt's bounds, and they give the sound speeds and the Debye temperature. The hydrostatic bulk modulus is a single crystal's, in the limit of zero pressure. The minimum conductivity is Cahill's estimate of what vibrations alone would carry in the same solid fully disordered, at high temperature, and isn't the crystal's.", "An elastically stable crystal can still have unstable vibrations.", "The values leave out spin–orbit coupling.", "The remaining notes are on the crystal's structure and ground state.", "A real form can lie above another if it is made at high pressure or temperature. DFT can also misrank two forms, as r²SCAN puts rutile above anatase, and hcp Co above bcc.", "The gap of a halide in r²SCAN is typically 25 to 35% too narrow, by our tests."], "caution": "Some of these results are doubtful; see the notes after them.", "structure": {"cell": {"a": 5.983, "b": 6.031, "c": 14.378, "beta": 99.05}, "sites": [["Sr", "4e", 0.1498, 0.0975, 0.1384], ["Hf", "4e", 0.3248, 0.1363, 0.4021], ["F", "4e", 0.1031, 0.6041, 0.911], ["F", "4e", 0.1079, 0.2115, 0.7935], ["F", "4e", 0.1347, 0.1383, 0.9619], ["F", "4e", 0.405, 0.4988, 0.7836], ["F", "4e", 0.4127, 0.1067, 0.5534], ["F", "4e", 0.4281, 0.644, 0.5916]], "relaxed_in": "r²SCAN", "starting_structure": "a measured one from the Crystallography Open Database"}, "values": {"bulk_modulus_GPa": 51.6, "shear_modulus_GPa": 17.7, "young_modulus_GPa": 47.7, "poisson_ratio": 0.35, "elastically_stable": true, "elastic_constants_GPa": {"C11": 61.1, "C12": 52.8, "C13": 29.4, "C22": 64.7, "C23": 32.7, "C33": 123, "C44": 16.3, "C55": 17.4, "C66": 33.9, "C15": 3.2, "C25": 1.7, "C35": 13.3, "C46": -2.8}, "density_g_per_cm3": 4.93, "hydrostatic_bulk_modulus_GPa": 50.0, "bulk_modulus_bounds_GPa": [50.0, 53.1], "shear_modulus_bounds_GPa": [13.0, 22.4], "universal_anisotropy_index": 3.7, "bulk_over_shear_modulus": 2.91, "young_moduli_along_x_y_z_GPa": [17.8, 18.4, 97.1], "linear_compressibilities_along_x_y_z_per_TPa": [10.1, 4.81, 5.13], "longitudinal_sound_speed_km_per_s": 3.91, "transverse_sound_speed_km_per_s": 1.9, "mean_sound_speed_km_per_s": 2.13, "debye_temperature_K": 252, "minimum_lattice_thermal_conductivity_W_per_m_K": 0.67}, "ground_state": {"method": "r²SCAN", "program": "dft", "energy_above_hull_meV_per_atom": 15, "magnetic_order": "none"}, "notes_on_the_results": {"notes": ["The crystal is so anisotropic that its polycrystal's shear modulus, and what follows from that, is only a rough guide.", "The remaining notes are on the crystal's structure and ground state.", "The crystal lies 15 meV per atom above another structure of this formula, one from OQMD in space group Cmme."]}, "run_times": {"this_property": ["r²SCAN relaxation in a fixed cell for the elastic constants, 9 runs (32 atoms, 40 k-points): from 19 s (3 steps) to 47 s (5 steps) on 16 vCPUs (AMD EPYC), summing to 5.1 min."]}}